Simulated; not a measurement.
{"formula": "BaCO3", "space_group": "C2/m", "property": "effective masses", "method": {"name": "r²SCAN without spin–orbit coupling or phonons, as the bare bands' conductivity masses, averaged over each edge's carriers at 300 K", "program": "The DFT code and BoltzTraP2 26.3.1", "known_error": "We have no test on bands as narrow as its holes', whose masses depend strongly on the functional, and whose real carriers often hop as small polarons, while in our tests the electrons' masses of 12 semiconductors were 8% off HSE06's."}, "notes": ["A carrier's mass is the harmonic mean over directions.", "The distance to the next band is the least at one k-point, among the states within 0.1 eV of the edge.", "Coordinates of k are in the reciprocal axes of the conventional cell.", "The remaining notes are on the crystal's structure and ground state.", "The gap in r²SCAN is typically 20 to 30% too narrow, by our tests."], "caution": "Some of these results are doubtful; see the notes after them.", "values": {"electron_mass_mₑ": 0.86, "electron_masses_by_direction_mₑ": {"along b": 0.55, "at 7° from the normal to the ab plane": 0.79, "at 7° from a": 2.4}, "electron_density_of_states_mass_mₑ": 0.93, "effective_density_of_conduction_states_at_300_K_per_cm3": 2.2e+19, "conduction_bottom_at": "Γ", "distance_to_the_next_conduction_band_eV": 0.76, "hole_mass_mₑ": 3.4, "hole_masses_by_direction_mₑ": {"along c": 2.3, "along b": 2.5, "normal to the bc plane": 26}, "hole_density_of_states_mass_mₑ": 6.9, "effective_density_of_valence_states_at_300_K_per_cm3": 4.5e+20, "valence_top_at": "near k = (0.73, 0, 0.06)", "distance_to_the_next_valence_band_eV": 0.13}, "structure": {"cell": {"a": 7.396, "b": 5.282, "c": 8.914, "beta": 115.69}, "sites": [["Ba", "2a", 0, 0, 0], ["Ba", "2d", 0, 0.5, 0.5], ["C", "4i", 0.1892, 0, 0.7329], ["O", "4i", 0.2107, 0, 0.5983], ["O", "8j", 0.1755, 0.2113, 0.8007]], "relaxed_in": "r²SCAN", "starting_structure": "a calculated one from the Materials Project"}, "ground_state": {"method": "r²SCAN", "program": "dft", "energy_above_hull_meV_per_atom": 34, "magnetic_order": "none"}, "notes_on_the_results": {"notes": ["HSE06 puts the valence top at zone-boundary point k = (1, 0, −1), so the holes' masses may differ from these.", "The remaining notes are on the crystal's structure and ground state.", "The crystal lies 34 meV per atom above another structure of this formula, a measured one (COD 9013804) in space group Pnma."]}, "run_times": {"this_property": ["r²SCAN single point with band energies, 2 runs (10 atoms, 60 k-points): 5 s (bands at 1 k-point) and 11 s (bands at 98 k-points) on 4 vCPUs (AMD EPYC).", "r²SCAN single point with band energies, 4 runs (10 atoms, 60 k-points): from 7 s (bands at 262 k-points) to 10 s (bands at 284 k-points) on 16 vCPUs (AMD EPYC), summing to 32 s.", "BoltzTraP2, band interpolation and Boltzmann transport (10 atoms, 3 bands, 604 irreducible k-points): 8 s on 4 vCPUs (Intel Xeon).", "Together these used 10 vCPU-minutes."]}}